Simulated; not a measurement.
{"formula": "C2O5F2", "space_group": "P4_12_12", "property": "electric field gradients and quadrupole couplings", "method": {"name": "r²SCAN+rVV10", "program": "dft", "known_error": "In our tests on 74 crystals, 83 quadrupole couplings of various elements lay typically 10% from the measured ones, and within 25% four times in five, though small ones can be far off."}, "notes": ["The gradients are for atoms at rest. Vzz is the tensor's principal value of largest size. A coupling is the size of eQVzz/h, for the isotope's tabulated quadrupole moment Q (Stone, IAEA, INDC(NDS)-0833, 2021). A site's number counts its element's sites in the structure's order.", "The remaining notes are on the crystal's structure and ground state.", "In a crystal of molecules, the gap in r²SCAN+rVV10 was typically 35 to 45% narrower than by G₀W₀ in our tests."], "structure": {"cell": {"a": 5.997, "c": 11.788}, "sites": [["C", "8b", 0.2004, 0.2644, 0.204], ["O", "4a", 0.6455, 0.6455, 0], ["O", "8b", 0.0797, 0.165, 0.2872], ["O", "8b", 0.1427, 0.3352, 0.1153], ["F", "8b", 0.0952, 0.7711, 0.0056]], "relaxed_in": "r²SCAN+rVV10", "starting_structure": "a calculated one from the Materials Cloud three-dimensional crystals database, as copied in the data set Massive Atomic Diversity"}, "values": {"sites": {"C": {"Vzz_1e21_V_per_m2": -2.51, "asymmetry": 0.33}, "O1": {"Vzz_1e21_V_per_m2": -39.9, "asymmetry": 0.39, "Vzz_axis": "at 89° to its shortest bond (to O)", "isotope": "17O", "quadrupole_coupling_size_MHz": 24.7, "highest_NQR_line_MHz": 7.2}, "O2": {"Vzz_1e21_V_per_m2": 24.0, "asymmetry": 0.72, "Vzz_axis": "at 57° to its shortest bond (to C)", "isotope": "17O", "quadrupole_coupling_size_MHz": 14.8, "highest_NQR_line_MHz": 4.11}, "O3": {"Vzz_1e21_V_per_m2": -13.2, "asymmetry": 0.11, "Vzz_axis": "at 89° to its shortest bond (to C)", "isotope": "17O", "quadrupole_coupling_size_MHz": 8.19, "highest_NQR_line_MHz": 2.45}, "F": {"Vzz_1e21_V_per_m2": 25.9, "asymmetry": 0.28}}}, "ground_state": {"method": "r²SCAN+rVV10", "program": "dft", "energy_above_hull_meV_per_atom": 286, "magnetic_order": "none"}, "notes_on_the_results": {"notes": ["By Löwdin's projections, O1's p orbital along the axis of Vzz holds 1.97 electrons, and the two across it 1.08 each on average; O2's p orbital along the axis of Vzz holds 1.04 electrons, and the two across it 1.67 each on average; O3's p orbital along the axis of Vzz holds 1.76 electrons, and the two across it 1.48 each on average. These counts move charge from anions to cations, so they compare only between sites with like neighbours, and to about 0.03 electron. In our tests such counts followed large changes of a gradient, but not always those of about 10%."]}, "run_times": {"this_property": ["r²SCAN+rVV10 single point with electric field gradients (36 atoms, 100 k-points): 15 s on 16 vCPUs (Intel Xeon).", "r²SCAN+rVV10 single point (36 atoms, 100 k-points): 18 s on 16 vCPUs (Intel Xeon).", "Together these used 8.8 vCPU-minutes."]}}